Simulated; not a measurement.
{"formula": "MnFe3B4", "space_group": "Pm", "property": "magnetic moments under pressure", "method": {"name": "r²SCAN, from cells of slightly less and more volume with the shape and atoms relaxed, at 0 K", "program": "dft", "known_error": "In our tests of r²SCAN on three strongly magnetic metals, the net moment's fall with pressure was within 12% of the measured one in two of them, but three times too small in YFe₂, and in 29 crystals whose d ln m/d ln V was 1 or more, another meta-GGA found no magnetic order in half, and typically differed by a factor of two in the rest."}, "notes": ["The remaining notes are on the crystal's structure and ground state.", "r²SCAN puts the magnetic metals Cr, Fe and Co too low in energy beside many of their compounds, so one that has been made can seem unstable, most of all where that element is among its competing phases.", "r²SCAN can give a metal moments that are too large, or that the real one lacks, and can choose the wrong order."], "caution": "The crystal's structure or ground state is in some doubt; see the notes after the results.", "values": {"log_moment_slope_with_log_volume": 1.61, "hydrostatic_bulk_modulus_GPa": 212}, "structure": {"cell": {"a": 4.094, "b": 2.929, "c": 5.502, "beta": 89.77}, "sites": [["Mn", "1a", 0, 0, 0], ["Fe", "1a", 0.2592, 0, 0.4972], ["Fe", "1b", 0.5006, 0.5, 0.8524], ["Fe", "1b", 0.7615, 0.5, 0.3536], ["B", "1a", 0.4957, 0, 0.142], ["B", "1a", 0.7672, 0, 0.6395], ["B", "1b", 0.2685, 0.5, 0.2123], ["B", "1b", 0.9941, 0.5, 0.7104]], "relaxed_in": "r²SCAN", "starting_structure": "a calculated one from the Open Quantum Materials Database"}, "ground_state": {"method": "r²SCAN", "program": "dft", "energy_above_hull_meV_per_atom": 22, "magnetic_order": "ferromagnetic"}, "notes_on_the_results": {"notes": ["With 2% less and more volume (steps of 0.02 in ln V), and the shape and atoms relaxed, in the same magnetic order, the pressure changes by +4.36 and −4.12 GPa, which is a bulk modulus of 212 GPa. Each 1% of volume changes a by 0.38%, b by 0.26% and c by 0.37%, and the angles too.", "The integral of the spin density's size, which is 1.24 μB per atom, changes by −3.41% when squeezed and by +3.04% when stretched, so d ln m/d ln V is 1.61. The net moment changes by −0.304 and +0.260 μB per formula unit.", "The remaining notes are on the crystal's structure and ground state.", "Another structure of this formula, one built by analogy with a form of W₃MnB₄, in space group Pmm2, lies 21 meV per atom below the crystal."]}, "run_times": {"this_property": ["r²SCAN relaxation in a fixed cell, 7 runs (8 atoms, 1,296 k-points, spin-polarised): from 33 s to 54 s (both of those: 3 steps) on 16 vCPUs (AMD EPYC), summing to 5.1 min."]}}